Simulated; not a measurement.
{"formula": "Sr2NCl", "space_group": "R-3m", "property": "refractive index and optical absorption", "method": {"name": "r²SCAN by independent particles, moved to HSE06's gap, without excitons, local fields, phonons or spin–orbit coupling", "program": "dft", "known_error": "In our tests on 54 crystals with direct gaps over 1.2 eV, it missed the refractive index measured below the gap by 3% on average, while Abbe numbers were about a quarter too high, and absorption near the edge was often only half the measured."}, "notes": ["The onsets share the error of HSE06's gap. In our tests on 150 semiconductors to which it gave 1 to 4 eV, HSE06 missed the measured gap by 0.3 eV on average, and was up to about 1 eV too narrow in ionic ones.", "Coordinates of k are in the reciprocal axes of the conventional cell.", "The remaining notes are on the crystal's structure and ground state.", "The gap in r²SCAN is typically 20 to 30% too narrow, by our tests."], "values": {"refractive_index_at_long_wavelengths": 2.05, "electronic_permittivity": 4.2, "refractive_index_at_589_nm": 2.15, "refractive_index_at_589_nm_by_polarisation": {"across c": 2.15, "along c": 2.16}, "birefringence_at_long_wavelengths": 0.006, "birefringence_at_589_nm": 0.004, "abbe_number": 12, "onset_of_direct_absorption_at_1_per_μm_eV": 2.94, "onset_above_band_gap_eV": 0.02, "onset_of_direct_absorption_at_10_per_μm_eV": 3.68, "direct_absorption_at_589_nm_per_μm": 0, "efficiency_of_an_ideal_solar_cell_0.5_μm_thick_by_direct_absorption_percent": 5.2}, "structure": {"cell": {"a": 3.889, "c": 21.106}, "sites": [["Sr", "6c", 0, 0, 0.2698], ["N", "3a", 0, 0, 0], ["Cl", "3b", 0, 0, 0.5]], "relaxed_in": "r²SCAN", "starting_structure": "a measured one from the Crystallography Open Database"}, "ground_state": {"method": "r²SCAN", "program": "dft", "energy_above_hull_meV_per_atom": 0, "magnetic_order": "none"}, "notes_on_the_results": {"notes": ["Every transition is moved up by 0.71 eV, which makes the least direct gap 2.92 eV, as in HSE06. That is also its band gap.", "The transition across r²SCAN's least direct gap, at the zone-boundary point k = (0, 0.5, 1), is weak: its Kane energy 2|p|²/m is 0.52 eV, as a mean over polarisations (0.54 across c and 0.47 along c). That is summed over the 2 transitions within about 0.03 eV of the lowest. No transition at that point up to 3.0 eV higher has a mean Kane energy of 1 eV.", "The polarisations' onsets lie close together: their spread, from where one reaches 1 per μm to where all do, is 0.02 eV.", "Up to 10 eV, the mean ε₂, smoothed, has peaks of 4.3 at 5.0 eV, 3.6 at 6.5 eV and 4.8 at 9.9 eV.", "Sunlight (AM1.5G) offers 2.3 mA/cm² above the band gap of 2.92 eV, of which a film 500 nm thick on a mirror, with no reflection at its front, absorbs 2.2. With only the radiative loss of a perfect absorber with that gap, a film's efficiency would be 5.2%."]}, "run_times": {"this_property": ["HSE06 single point with band energies (4 atoms, 108 k-points, bands at 2 k-points): 7 s on 16 vCPUs (AMD EPYC).", "r²SCAN single point with independent-particle optics, 2 runs (4 atoms, 196 k-points): 3 s (1 k-point for the optics, 18 empty bands) and 20 s (28 empty bands) on 4 vCPUs (AMD EPYC).", "Together these used 3.4 vCPU-minutes."]}}